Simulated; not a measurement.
{"step": "Co(CO)4* → Co(CO)3* + CO*", "covered_by": "C2H5*, 3 in the cell, or 3.3 a nm²", "face": "CoAl(110)", "about": "Part of a network of reactions for the thermal atomic layer deposition of CoAl on itself. The slab was cut from the crystal at rev-vdW-DF2's lattice (a = 2.839 Å), and is 6.2 Å thick, with its lowest 50% of atoms held and Al and Co outermost. It's the face that NiAl and RhAl have lowest in rev-vdW-DF2, and its surface energy is 5% above that of CoAl's own lowest, (210), at the middle of the film's range of chemical potentials. In rev-vdW-DF2's tests of this slab with Cl, CO and an adatom, a finer k-mesh than the energies' moved an energy of adsorption by up to 0.02 eV (0.8%), a wider cell (where the site was the same) by 0.006 eV (0.3%), and more held layers by 0.04 eV (1.9%), where the percentages are of those energies' mean size. The clean slab has no moment in rev-vdW-DF2, but r²SCAN+rVV10 has a magnetic state that is 41 meV an atom lower, which isn't used.", "method": "Plane-wave PAW DFT in our DFT code. rev-vdW-DF2 made the structures and vibrations, from starts that learned potentials proposed, and r²SCAN+rVV10, optB88-vdW and RPBE are single points on those structures. optB88-vdW is close kin to rev-vdW-DF2, so their agreement shows little. RPBE has no dispersion, so it binds large fragments too weakly, to the slab and to each other. A star marks what is adsorbed. Energies are electronic, with no zero-point energy unless they say so. PET-MAD ran with D3 dispersion. The slab is Al32Co32, with its lowest 32 atoms held, in a cell of 0.91 nm² by 25 Å, with a dipole correction. Its k-mesh is 2×2 shifted for structures and 3×3 shifted for energies, which are extrapolated from a Gaussian smearing of 0.2 eV. Each energy had a search for lower electronic states. rev-vdW-DF2's also tested for a magnet, and the other methods have spin only where it found one. In a bond or a structure the slab's atoms are marked (s) and the layer's (l), and z is from the slab's highest atom under the layer alone. Atoms count as bonded within 1.22 times the sum of their covalent radii plus 0.1 Å, and hollows of different stacking aren't told apart. Wavenumbers are with the slab held still, so by the reduced mass the stretch of a bond to one of its atoms is too low, by up to about half where that atom is much the lighter. The layer is held still too, so the stretch of a heavy atom's bond to one of its light atoms can be several times too low. The layer's copies are spectators, and whatever the equation names is added to them. Every structure has that same count, which stay whole on the slab but are arranged anew, and its energy is taken against the layer alone, as its own search arranged it, which needn't be the lowest way. What is added can squeeze the spectators into the rest of a small cell, which can cost more than on a wide face at this coverage. Only a metal atom that is added, bare or in a complex, may bond to spectators, and not if one of its ligands is their like. Any other bond to one counts as another species, and so as another step. Whether such a layer would form, or last at a process's temperature, isn't tested here. Each reactant and product is at its lowest found, in a cell of its own with the whole layer. But Co(CO)4* was sought by landing the free molecule, so a lower form may lie behind a barrier. A path may pass through such a form, and the values still count from the given one.", "the_layer_alone_in_rev-vdW-DF2": {"copies_by_their_bonds": {"C to 1 Al and 2 Co; H to 1 Co": 2, "C to 1 Al and 2 Co": 1}}, "search": "The learned potential PET-MAD began 18 scans and 40 guesses with the bonds half made, tried tops in 96 further arrangements of the spectators, and refined the lowest. DFT tried 4 of its lowest paths, and a lower one may exist. Moves between sites, of the spectators too, are taken to be faster than the step.", "known_errors": ["Against 15 barriers of small molecules on Ru, Rh, Ir and NiAl, derived from measurements (three are those of functionals that match molecular beams, one of them RPBE), the mean absolute error was 0.41 eV (46% of the mean size) in rev-vdW-DF2, 0.50 (55%) in r²SCAN+rVV10, 0.35 (39%) in optB88-vdW and 0.16 (18%) in RPBE. On average rev-vdW-DF2 put the 7 from the gas 0.56 eV (77%) too low, the 5 splittings on the surface 0.29 eV (31%) too low and the 3 recombinations 0.28 eV (22%) too high. In rev-vdW-DF2, 29 differences between them of over 0.2 eV (0.87 on average) were 58% off, and 86% had the right sign. So rev-vdW-DF2 missed our pass mark (0.2 eV and 25%, with differences under 50% off and 85% right in sign). RPBE met it. Trends between faces are barely tested. No measured case had a halogen, a precursor or a large ligand, or was on Mo or a silicide.", "In all 26 whole reactions that were checked against tabulated enthalpies (of metal halides, carbonyls and RuO₄), all four methods put the way from the gaseous precursor to the film too far uphill, by a mean 1.6 to 1.9 eV a molecule (47% to 57% of the mean size). Their spread doesn't show this error, and how it's shared among the steps is unknown.", "That check is of clean faces. Among spectators only two values were checked, water's binding among O on Ru and CO's barrier to burning among O on Rh (with 0.44 of a layer, against the measured 0.5), and the mean absolute error was 0.18 eV (20% of the mean size) in rev-vdW-DF2, 0.33 (37%) in r²SCAN+rVV10, 0.18 (21%) in optB88-vdW and 0.27 (30%) in RPBE. These are too few for a pass.", "A lower arrangement may exist. A fragment that is no step's reactant has seldom had such a start.", "Of 161 random states and tops on covered faces, a search twice as long from another seed found one lower by over 0.1 eV for 29 (18%), by 1.12 eV at most, and only a higher one for 25. It found one for 1 of the 2 that had none.", "In 14 random cases with no spin in the narrower cells, VASP's r²SCAN+rVV10 gave the saddles' heights over their two ends within 0.008 eV of this program's on average (1.0% of their mean size), and 0.04 eV at worst."], "outcome": "The top is a saddle that was converged on DFT's forces, with a negative curvature along its mode. DFT relaxations from its two sides gave the structures before and after it. Those could stop at 0.05 eV/Å, so either may be a shelf and no true minimum.", "top_above_the_reactants_eV": {"covered": {"optB88-vdW": 0.83}}, "top_above_the_free_molecule_eV": {"covered": {"r²SCAN+rVV10": -3.43, "optB88-vdW": -3.25, "RPBE": -1.2, "signs": "agree"}}, "entrance": "PET-MAD pressed the molecule through the layer onto the slab and lifted it off in several ways, and DFT relaxed only the highest point of the lowest one or two, with the height of its centre held and springs that keep its bonds from stretching far, which can raise it. A point whose layer then moved by over 0.8 Å is passed over, so the easiest way in may be lower. It lay 4.8 Å from the slab, and at -0.48 eV against the free molecule in rev-vdW-DF2. So no clear barrier over the gas was seen, but the potential may hide one further in. The layer moved by up to 0.4 Å in that relaxation, so a point further in may lie higher.", "rates": {"about": "By transition-state theory, at kT/h over the highest in free energy of the top and the two sides, with no tunnelling, diffusion or count of equivalent paths. Where two fragments meet, a constant is per site, and is to be multiplied by both coverages. The adsorbate's atoms vibrate harmonically on a rigid slab, with imaginary modes and those under 50 cm⁻¹ raised to that, which understates the entropy of what is loosely bound. They leave out the layer's own vibrations and the entropy of its arrangements. The products apart have no energy here, so no rise to them is counted.", "°C": [200, 300, 400], "forward": {"rev-vdW-DF2_zero_point_change_to_the_top_eV": -0.01, "rev-vdW-DF2_prefactor_over_the_top_at_300_°C_per_s": "2.0e+12", "log10_rate_constant_per_s": {"rev-vdW-DF2": [2.8, 4.5, 5.6], "r²SCAN+rVV10": [2.8, 4.5, 5.7], "optB88-vdW": [3.6, 5.1, 6.2], "RPBE": [2.9, 4.5, 5.7], "range": [0.8, 0.6, 0.6], "range_without_RPBE": [0.8, 0.6, 0.6]}}, "from_the_gas": {"about": "Of an ideal gas that is trapped at every collision, and then either leaves or takes this step, on 15 sites a nm². It assumes a free way to where the path begins, which may be a ready hole in the layer, so the real chance may be orders of magnitude lower.", "collisions_per_site_and_s_at_10_Pa": [6200.0, 5600.0, 5200.0], "log10_chance_per_collision_if_the_way_in_is_free": {"rev-vdW-DF2": [0.0, 0.0, 0.0], "r²SCAN+rVV10": [0.0, 0.0, 0.0], "optB88-vdW": [0.0, 0.0, 0.0], "RPBE": [0.0, 0.0, 0.0], "range": [0.0, 0.0, 0.0], "range_without_RPBE": [0.0, 0.0, 0.0]}}}, "in_rev-vdW-DF2": {"apart": {"Co(CO)4*": "Co to 2 Al and 2 Co; C to 1 Co (×2)"}, "along_the_path": {"before": {"eV_against_the_top_on_the_structures_mesh": -0.28, "parting_Co1–C6_Å": 1.9, "bonded": "Co to 1 Al and 2 Co; C to 1 Al and 1 Co; O to 1 Co; C to 1 Co (×2)"}, "top": {"eV_against_the_top_on_the_structures_mesh": 0.0, "parting_Co1–C6_Å": 2.77, "bonded": "Co to 1 Al and 1 Co; C to 1 Al; O to 1 Co; C to 1 Co (×2)"}, "after": {"eV_against_the_top_on_the_structures_mesh": -0.58, "parting_Co1–C6_Å": 3.64, "bonded": "Co to 2 Al and 2 Co; C to 1 Al and 2 Co; O to 1 Co; C to 1 Co (×2)"}}, "at_the_top": {"bonds_to_the_slab_Å": {"Co1–Al(s)": [2.35], "Co1–Co(s)": [2.48], "C4–Al(s)": [2.22], "O5–Co(s)": [2.22], "C6–Co(s)": [1.74], "C8–Co(s)": [1.86]}, "own_bonds_Å": {"Co1–C2": 1.75, "C2–O3": 1.16, "Co1–C4": 1.77, "C4–O5": 1.2, "C6–O7": 1.17, "Co1–C8": 1.94, "C8–O9": 1.2}, "bader_charge_e": -1.56, "bader_charges_e": {"Co1": 0.22, "C2": 0.93, "O3": -1.12, "C4": 0.47, "O5": -1.14, "C6": 0.74, "O7": -1.14, "C8": 0.61, "O9": -1.14}, "work_function_eV": {"the_layer_alone": 3.85, "with_it": 4.95}, "wavenumbers_cm-1": "23i 52 61 70 112 115 121 149 168 184 232 334 366 377 406 429 439 446 465 479 484 546 567 1676 1711 1880 2004", "to_the_nearest_spectators_Å": ["O9–H(l) 2.42", "O5–H(l) 2.51", "C6–H(l) 2.62"]}}, "notes": ["On the clean face's lowest proposed path DFT found no saddle, as it only falls towards the products, so there is no top to compare."], "doubts": ["Some of these results are doubtful; see the notes after them."], "notes_on_the_results": {"doubts": ["On PET-MAD 18 of 56 starts of Co(CO)4* broke up, so it may split where it reaches the slab, as most of those starts put it in a ready hole in the layer. Its state is only the lowest that stayed whole."]}, "run_times": ["a search for a fragment's layers with the learned potential PET-MAD (134 atoms): 3,899 s on 16 vCPUs (AMD EPYC).", "anneals by molecular dynamics, and relaxations with a learned potential, and not DFT (85 atoms): 117 s on one shared H100.", "relaxations with a learned potential, and not DFT (85 atoms): 2 s on one shared H100.", "rev-vdW-DF2 relaxation of a slab in our DFT code, 5 runs (85 atoms): 70 to 102 s each on 16 vCPUs (AMD EPYC).", "rev-vdW-DF2 single point on a slab in our DFT code, with a search for lower electronic states, 3 runs (85 to 94 atoms): 18 to 2,328 s each on 16 vCPUs (AMD EPYC, Intel Xeon).", "a search for a fragment's poses with the learned potential PET-MAD (73 atoms): 1,938 s on 16 vCPUs (AMD EPYC).", "a search for a step's saddles with the learned potential PET-MAD, 2 runs (73 to 94 atoms): 1,382 to 3,123 s each on 16 vCPUs (AMD EPYC, Intel Xeon).", "a search for a fragment's poses among spectators with the learned potential PET-MAD (94 atoms): 1,115 s on 16 vCPUs (Intel Xeon).", "rev-vdW-DF2 search for a saddle and its ends in our DFT code, with the learned potential PET-MAD choosing the steps (94 atoms): 1,384 s on 16 vCPUs (AMD EPYC).", "r²SCAN+rVV10 single point on a slab in our DFT code, with a search for lower electronic states, 2 runs (85 to 94 atoms): 126 to 170 s each on 16 vCPUs (AMD EPYC, Intel Xeon).", "optB88-vdW single point on a slab in our DFT code, with a search for lower electronic states, 2 runs (85 to 94 atoms): 44 to 71 s each on 16 vCPUs (AMD EPYC).", "RPBE single point on a slab in our DFT code, with a search for lower electronic states, 2 runs (85 to 94 atoms): 35 to 53 s each on 16 vCPUs (AMD EPYC, Intel Xeon).", "rev-vdW-DF2 force constants of an adsorbate by finite differences in our DFT code, 2 runs (94 atoms): 458 to 568 s each on 16 vCPUs (Intel Xeon)."]}